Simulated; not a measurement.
{"formula": "Ir2Zn5", "space_group": "C2/c", "property": "plasma frequency and Fermi velocity", "method": {"name": "r²SCAN", "program": "The DFT code and BoltzTraP2 26.3.1", "known_error": "In our tests on 28 metals, its plasma frequencies missed the measured ones by 13% in the median and were mostly too high, most of all in the magnets Fe and FeSn, at 1.7 and 2.6 times the measured."}, "notes": ["BoltzTraP2 interpolated the bands from 845 irreducible k-points. The sums over the Fermi surface are at 300 K, without spin–orbit coupling. The plasma frequency is Drude's, unscreened. All electrons are taken to have one mean free path λ, which isn't calculated. Correlations that make electrons heavier are left out."], "structure": {"cell": {"a": 12.461, "b": 4.5, "c": 7.048, "beta": 97.39}, "sites": [["Ir", "8f", 0.0835, 0.1892, 0.1056], ["Zn", "4e", 0, 0.7008, 0.25], ["Zn", "8f", 0.1258, 0.3146, 0.4598], ["Zn", "8f", 0.2133, 0.1623, 0.8274]], "relaxed_in": "r²SCAN", "starting_structure": "a calculated one from the Alexandria database"}, "values": {"plasma_frequency_eV": 4.11, "rms_fermi_velocity_1e5_m_per_s": 6.88, "resistivity_times_mean_free_path_1e-16_ohm_m2": 21.0, "lowest_plasma_frequency_eV": 3.18, "highest_plasma_frequency_eV": 4.59, "resistivity_times_mean_free_path_along_best_axis_1e-16_ohm_m2": 17.3, "resistivity_times_mean_free_path_along_worst_axis_1e-16_ohm_m2": 31.6}, "ground_state": {"method": "r²SCAN", "program": "dft", "energy_above_hull_meV_per_atom": 54, "magnetic_order": "none"}, "notes_on_the_results": {"notes": ["The plasma frequency is 4.59 eV along b, 4.42 at 2° from the normal to the ab plane and 3.18 at 2° from a, with a root mean square of 4.11. On their own k-mesh, these sums have 0.19 states per eV and atom at the Fermi level.", "The resistivity times λ is 17.3 × 10⁻¹⁶ Ω m² along b, 18.7 at 2° from the normal to the ab plane and 31.6 at 2° from a, with a harmonic mean of 21.0."]}, "run_times": {"this_property": ["r²SCAN single point with band energies, 5 runs (14 atoms, 288 k-points): from 12 s (bands at 121 k-points) to 38 s (bands at 320 k-points) on 16 vCPUs, summing to 2.2 min.", "BoltzTraP2, band interpolation and Boltzmann transport, 3 runs (14 atoms, 7 bands): from 5 s (121 irreducible k-points) to 7 s (845 irreducible k-points) on 4 vCPUs (AMD EPYC), summing to 18 s.", "Together these used 36 vCPU-minutes."]}}